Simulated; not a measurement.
{"formula": "Na3Sr2PaS6", "space_group": "C2/m", "property": "electric field gradients and quadrupole couplings", "method": {"name": "r²SCAN+rVV10", "program": "dft", "known_error": "In our tests on 74 crystals, 83 quadrupole couplings of various elements lay typically 10% from the measured ones, and within 25% four times in five, though small ones can be far off."}, "notes": ["The gradients are for atoms at rest. Vzz is the tensor's principal value of largest size. A coupling is the size of eQVzz/h, for the isotope's tabulated quadrupole moment Q (Stone, IAEA, INDC(NDS)-0833, 2021). A site's number counts its element's sites in the structure's order. The gradients are calculated with harder PAW data than usual, which can change the gradients at elements other than Pa by about a tenth.", "Spin–orbit coupling is left out, which can move the gradients at and beside Pa. In our tests it moved some heavy elements' by next to nothing, and Bi's in Bi₂Se₃ by over half.", "The remaining notes are on the crystal's structure and ground state.", "Few compounds of Pa have been made, so a missing competing phase is likelier than usual.", "The gap in r²SCAN+rVV10 is typically 20 to 30% too narrow, by our tests.", "With spin–orbit coupling a gap in r²SCAN+rVV10 is usually too narrow, so it needn't be nearer the real one than the gap without."], "values": {"sites": {"Na1": {"Vzz_1e21_V_per_m2": 1.0, "asymmetry": 0.41, "isotope": "23Na", "quadrupole_coupling_size_MHz": 2.51, "highest_NQR_line_MHz": 1.29}, "Na2": {"Vzz_1e21_V_per_m2": -0.47, "asymmetry": 0.41, "isotope": "23Na", "quadrupole_coupling_size_MHz": 1.18, "highest_NQR_line_MHz": 0.608}, "Sr": {"Vzz_1e21_V_per_m2": 2.72, "asymmetry": 0.2, "isotope": "87Sr", "quadrupole_coupling_size_MHz": 20.1, "highest_NQR_line_MHz": 3.34}, "Pa": {"Vzz_1e21_V_per_m2": -4.37, "asymmetry": 0.4, "Vzz_axis": "at 18° to its shortest bond (to S)"}, "S1": {"Vzz_1e21_V_per_m2": -0.62, "asymmetry": 0.61, "isotope": "33S", "quadrupole_coupling_size_MHz": 1.04, "highest_NQR_line_MHz": 0.549}, "S2": {"Vzz_1e21_V_per_m2": -0.6, "asymmetry": 0.56, "isotope": "33S", "quadrupole_coupling_size_MHz": 1.0, "highest_NQR_line_MHz": 0.528}}}, "structure": {"cell": {"a": 7.204, "b": 12.478, "c": 6.96, "beta": 110.47}, "sites": [["Na", "2a", 0, 0, 0], ["Na", "4g", 0, 0.3328, 0], ["Sr", "4h", 0, 0.1669, 0.5], ["Pa", "2d", 0, 0.5, 0.5], ["S", "4i", 0.2753, 0, 0.7312], ["S", "8j", 0.2314, 0.3481, 0.7383]], "relaxed_in": "r²SCAN+rVV10", "starting_structure": "a calculated one from the Alexandria database"}, "ground_state": {"method": "r²SCAN+rVV10", "program": "dft", "energy_above_hull_meV_per_atom": 0, "magnetic_order": "none"}, "run_times": {"this_property": ["r²SCAN+rVV10 single point with electric field gradients (12 atoms, 135 k-points, 800 eV cutoff): 19 s on 16 vCPUs (AMD EPYC)."]}}